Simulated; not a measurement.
{"formula": "CaN2F2", "space_group": "C2/m", "property": "band gap", "method": {"name": "HSE06, without phonons or spin–orbit coupling, but for the values that name the coupling", "program": "dft"}, "notes": ["HSE06's band edges were sought on its k-mesh, at points where the ground state's bands lie at or near their edges, and where its own levels pointed to a narrower gap. So a place that symmetry doesn't fix is usually taken from those bands, and is only rough.", "Coordinates of k are in the reciprocal axes of the conventional cell."], "structure": {"cell": {"a": 6.192, "b": 3.591, "c": 7.591, "beta": 99.43}, "sites": [["Ca", "2a", 0, 0, 0], ["N", "4i", 0.4417, 0, 0.4375], ["F", "4i", 0.3088, 0, 0.8754]], "relaxed_in": "r²SCAN+rVV10", "starting_structure": "a calculated one from the Alexandria database"}, "values": {"band_gap_eV": 8.46, "gap_type": "indirect", "valence_top_at": "near k = (0.44, 0.11, 0.27)", "conduction_bottom_at": "zone-boundary point k = (0.5, 0.5, −0.5)", "least_direct_gap_eV": 8.58, "least_direct_gap_at": "near k = (0.36, 0.46, 0.24)", "band_gap_with_spin_orbit_eV": 8.46}, "ground_state": {"method": "r²SCAN+rVV10", "program": "dft", "energy_above_hull_meV_per_atom": 123, "band_gap_eV": 6.65, "magnetic_order": "none"}, "notes_on_the_results": {"notes": ["Spin–orbit coupling doesn't change the gap in r²SCAN on this structure, and so is taken not to change HSE06's."], "on_the_method": {"known_error": "In our tests on 19 halides to which it gave over 6 eV, HSE06 was 2 eV narrower than the measured gap on average."}}, "run_times": {"this_property": ["HSE06 single point with band energies (5 atoms, 81 k-points, bands at 8 k-points): 7 s on 16 vCPUs (AMD EPYC).", "r²SCAN single point, 2 runs (5 atoms): 5 s (128 k-points) and 9 s (484 k-points) on 4 vCPUs (AMD EPYC).", "r²SCAN single point with band energies, 2 runs (5 atoms, 128 k-points): 6 s (bands at 221 k-points) and 8 s (bands at 38 k-points) on 4 vCPUs (AMD EPYC).", "r²SCAN+SOC single point with band energies (5 atoms, 128 k-points, with a search for the band edges over many further k-points): 4 s on 16 vCPUs (AMD EPYC).", "Together these used 4.8 vCPU-minutes.", "Of these, the runs added for a study of the band edges with spin–orbit coupling (methods run: r²SCAN, r²SCAN+SOC) used 2.9 vCPU-minutes.", "A calculation may also rest on runs that weren't added for it."]}}